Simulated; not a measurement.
{"property": "binding of a point defect to a dislocation", "host": "ZnS", "host_structure": "zinc-blende", "dislocation": "30° Shockley partial", "burgers_vector": "1/6⟨112⟩, 2.20 Å long", "line": "⟨110⟩", "glide_plane": "{111}", "core": "Zn core", "form": "glide set, unreconstructed", "defect": "Ga in place of Zn", "series": ["Substitutes for Zn, and its vacancy, at the 30° Shockley partial (Zn core) in ZnS, by defect", "Ga in place of Zn at the dislocations of ZnS, by dislocation"], "definition": "The defect's energy in the perfect crystal less that at its best place found at the core, each over the same cell without it, so that a positive value means attraction. The defect is defined by the atoms added and removed, and may take any shape. The main value has the Fermi level at the middle of each method's own gap, and on each side the charge that HSE06 makes stable there, among those found. The cores' own bands keep their filling.", "cell": "A periodic cell of 576 atoms, 15.2 Å long along the line, has two straight dislocations of opposite sign, joined by a ribbon of intrinsic stacking fault. Each lies 18 Å from the nearest other, and the cell was strained to cancel its mean stress, except along the line. The two cores are chemically unlike, and can carry opposite charges, which shifts each one's electrostatic potential. One dislocation takes the defect.", "method": "Plane-wave PAW DFT in our DFT code, at 0 K, with no vibrations or spin–orbit coupling. Every run has a cutoff of 330 eV (the middle of its fade, and below the program's default for many elements) and Gaussian smearing of 0.01 eV. r²SCAN relaxed the structures, at its own lattice. The values in HSE06 and a dielectric-dependent r²SCAN hybrid (18.4% exact exchange, which is 1/ε∞ in r²SCAN) are single points on those. Each supercell's energy follows our DFT code's search for lower electronic states, magnetic ones included. The reference is a perfect supercell of 576 atoms with the same length along the line. Forces are under 0.02 eV/Å, at the k-point (¼, ¼, ¼). Charged cells have Kumagai and Oba's correction, with r²SCAN's static permittivity (a mean of 8.5), and the two cells are aligned by the potential at the atoms farthest from the cores. A charge counts only where our own test finds its carriers bound to the defect, and not spread through the cell or along a core. A carrier that only a hybrid's own relaxation would trap is missed.", "search": "At the core the learned potential PET-MAD made 56 relaxations, from unlike sites and from random leaps. At each charge of the main search another learned potential relaxed 34 starts. DFT relaxed 20 structures: the lowest of those and some sites picked for their strain or bonding, and at other charges its own lowest and some with a bond opened, and some for their likeness to the crystal's best. The perfect crystal was searched likewise, with 8 in DFT.", "known_errors": "This kind of calculation missed its small check against measurements. In Si, r²SCAN binds neutral O 44% and neutral B 90% more strongly than measured, and neutral Au 53% more weakly, though measurements average over sites. A weaker check of sites, mostly against images of nitride alloys, passed with 9 of 10: in eight cases in GaN, AlN and diamond (four from one experiment) r²SCAN puts the solute on the observed side of the core, as its size alone would, and in GaN it picks the dislocation that gathers more Al, but not the one that gathers more Mg. Binding energies in other hosts, and the charge levels, are unchecked. In 15 repeats, a cell with 1.8 times the atoms changed r²SCAN's binding by 0.025 eV (3%) on average, and by up to 0.08 eV (20%) for a charged dopant in GaAs. In 5, a longer line changed it by 0.016 eV (1%) on average. In 29 random cases, two searches from different seeds, one twice as wide and neither with exchanges of atoms, gave main values within 0.05 eV in 25. For a vacancy and an interstitial in SiC they differed by 0.6 and 0.7 eV (19 and 66%). In 6 cases the energy at some charge differed by over 0.1 eV, so the other charges and the levels are less sure. On 67 bindings in 14 semiconductors, r²SCAN in VASP differed by 0.024 eV (2%) on average, and at most by 0.18 eV (43%), for Cu in InP. That leaves out five in which VASP ended in another spin state, and those in which it gave no value. In 58 tests of r²SCAN, PBEsol and RPBE on small cells, these settings gave forces within 0.5% of those at 600 eV with the default cores.", "doubts": ["A charged defect's binding here includes the electrostatic potential of a charged line, which depends on the distance to the other core, and in a real crystal on its screening."], "charge": {"at_the_core": -1, "in_the_perfect_crystal": 1}, "binding_energy_eV": {"r²SCAN": 0.36, "HSE06": -0.01, "dielectric-dependent r²SCAN hybrid": 0.14}, "agreement": "At least one is within 0.03 eV of zero, so the sign is unsure. They span 0.37 eV, or 218% of their mean size.", "by_charge": {"+1": {"r²SCAN at the core": "4 S at 2.27–2.32 Å, 0.0 μB", "r²SCAN in the perfect crystal": "4 S at 2.30 Å, 0.0 μB", "binding_eV": {"r²SCAN": -0.27, "HSE06": -0.29}}, "0": {"r²SCAN at the core": "3 S + 1 Zn at 2.30–2.75 Å, 1.0 μB", "r²SCAN in the perfect crystal": "4 S at 2.46–2.47 Å, 1.0 μB", "binding_eV": {"r²SCAN": 1.02}}, "−1": {"r²SCAN at the core": "3 S + 1 Zn at 2.35–2.43 Å, 0.0 μB", "r²SCAN in the perfect crystal": "3 S + 3 Zn at 2.49–2.83 Å, 0.0 μB", "binding_eV": {"r²SCAN": 3.0, "HSE06": 3.06}}, "−3": {"r²SCAN at the core": "leaves electrons in a band", "r²SCAN in the perfect crystal": "leaves electrons in a band"}}, "charge_levels": {"about": "Transitions between the charges that count, in eV above the perfect crystal's valence edge, so with no shallow, hydrogen-like ones. HSE06 has only the charges that r²SCAN makes stable, or nearly so, in or near its gap, at the core or in the crystal. The core's are given only within the window in which the clean core stays neutral, as judged by the clean array's bands and by opening or forming a bond to trap two carriers, with like trials of one.", "r²SCAN": {"crystal's_gap": 2.71, "in_the_perfect_crystal": {"+1/−1": 2.68}, "window": [0.99, 1.88], "at_the_core": {"+1/−1": 1.04}, "binding_eV_with_the_Fermi_level_at_the_window's_ends": [-0.27, 1.41]}, "HSE06": {"crystal's_gap": 3.38, "in_the_perfect_crystal": {"+1/−1": 3.22}, "window": [1.05, 2.42], "at_the_core": {"+1/−1": 1.55}, "binding_eV_with_the_Fermi_level_at_the_window's_ends": [-0.29, 1.45]}}, "by_place": {"about": "r²SCAN's binding at each unlike place that it relaxed, with the charge +1 there and in the perfect crystal. It leaves out 2 where the defect didn't hold that charge or the other dislocation changed, which may be lower.", "columns": ["x from the core's middle (Å)", "y", "the clean site's volume (% over the crystal's)", "nearest atoms", "binding (eV)"], "rows": [[-9.3, -9.4, 0.0, "4 S at 2.30 Å", 0.0, "between the dislocations"], [-4.3, 3.1, -1.2, "4 S at 2.27–2.32 Å", -0.27], [2.2, 3.1, -2.2, "4 S at 2.27–2.31 Å", -0.37], [-1.1, 3.2, -2.2, "4 S at 2.26–2.32 Å", -0.44], [-1.6, -3.2, 3.3, "4 S at 2.28–2.35 Å", -0.49], [3.2, -0.1, -0.9, "4 S at 2.26–2.35 Å", -0.58], [0.0, 0.2, 14.1, "3 S at 2.20–2.21 Å", -1.05]]}, "structures_in_r²SCAN": {"about": "Of the main states. Atoms are given in Å from the guest, with z along the line, and at the core y normal to {111}. The crystal's nearest neighbours are 2.33 Å apart. A Löwdin charge depends on its basis, and suits only a comparison of the two places.", "clean_core": {"period_ang": 3.81, "in_7.62_ang_of_line": {"rings_of_3_4_5_or_7_atoms": {}, "atoms_without_their_four_usual_neighbours": {"Zn bonded to 3 S": 2}}, "shortest_and_longest_bonds_ang": {"Zn–S": [2.24, 2.41]}, "least_and_greatest_bond_angle_deg": [95, 126]}, "at_the_core": {"ang_from_the_core's_middle": 0.2, "side": "level with its middle", "clean_site's_Voronoi_volume_percent_over_the_crystal's": 14.1, "clean_site's_neighbours": {"S": 3}, "electron's_potential_energy_at_the_clean_site_over_the_far_atoms'_eV": -1.12, "nearest_atoms": "3 S + 1 Zn at 2.35–2.43 Å", "ang_off_its_site": 0.84, "host_atoms_that_moved_over_0.3_bonds": 0, "Lowdin_charge_e": -0.31, "moment_added_to_the_cell_muB": 0.0, "charge_correction_eV": 0.09, "atoms": ["Ga 0.00 0.00 0.00", "S 2.04 -1.06 0.52", "S -0.01 2.21 0.88", "Zn -0.09 0.00 -2.39", "S -1.86 -0.95 1.24", "Zn -3.13 -0.24 -0.69", "Zn -1.11 3.02 -1.02", "Zn 3.06 -0.28 -1.48", "S -2.13 -1.05 -2.64", "S -0.07 2.25 -2.97", "Zn 2.18 2.95 0.66", "Zn 1.74 -3.38 0.09", "Zn 3.12 -0.19 2.39", "S -3.24 2.10 -0.85", "S 1.82 -1.00 -3.38", "S 3.19 2.07 -1.26", "Zn -1.70 -3.29 1.55", "S -0.52 -4.04 -0.30"]}, "in_the_perfect_crystal": {"nearest_atoms": "4 S at 2.30 Å", "ang_off_its_site": 0.0, "host_atoms_that_moved_over_0.3_bonds": 0, "Lowdin_charge_e": 0.36, "moment_added_to_the_cell_muB": 0.0, "charge_correction_eV": 0.09, "atoms": ["Ga 0.00 0.00 0.00", "S 0.00 2.30 0.00", "S -2.17 -0.77 0.00", "S 1.08 -0.77 -1.88", "S 1.08 -0.77 1.88", "Zn 3.34 0.02 -1.90", "Zn -3.32 0.02 -1.95", "Zn -0.03 0.02 -3.84", "Zn 3.34 0.02 1.90", "Zn -1.12 3.12 -1.95", "Zn -3.32 0.02 1.95", "Zn -0.03 0.02 3.85", "Zn -1.12 3.12 1.95", "Zn 1.10 -3.16 1.90", "Zn -2.19 -3.16 0.00", "Zn 1.10 -3.16 -1.90", "Zn 2.25 3.12 0.00"]}}, "run_times": ["r²SCAN relaxation of the host alone in the dipole's cell, with a search for lower electronic states, in our DFT code (576 atoms): 43 s on one H100.", "a search of a defect's sites and shapes, with the learned potential PET-MAD, 2 runs (576 atoms): 175 to 281 s each on 16 vCPUs (AMD EPYC 9755).", "r²SCAN relaxation of the defect in the dipole's cell, with a search for lower electronic states, in our DFT code, 20 runs (576 atoms): 37 to 708 s each on one H100.", "relaxations with a learned potential, and not DFT, 8 runs (576 atoms): 3 to 12 s each on one shared H100.", "r²SCAN relaxation of the host after the guest has left, in the dipole's cell, with a search for lower electronic states, in our DFT code, 4 runs (576 atoms): 42 to 63 s each on one H100.", "HSE06 single point of the defect in the dipole's cell, with a search for lower electronic states, in our DFT code, 2 runs (576 atoms): 88 to 89 s each on one H100.", "HSE06 single point of the host alone in the dipole's cell, with a search for lower electronic states, in our DFT code (576 atoms): 93 s on one H100.", "r²SCAN relaxation of carriers that the clean core traps, in the dipole's cell, with a search for lower electronic states, in our DFT code, 6 runs (576 atoms): 62 to 359 s each on one H100.", "HSE06 single point of carriers that the clean core traps, in the dipole's cell, with a search for lower electronic states, in our DFT code, 3 runs (576 atoms): 88 to 90 s each on one H100.", "dielectric-dependent r²SCAN hybrid single point of the defect in the dipole's cell, with a search for lower electronic states, in our DFT code (576 atoms): 130 s on one H100.", "dielectric-dependent r²SCAN hybrid single point of the host alone in the dipole's cell, with a search for lower electronic states, in our DFT code (576 atoms): 127 s on one H100.", "r²SCAN relaxation of the host alone in the perfect supercell, with a search for lower electronic states, in our DFT code (576 atoms): 36 s on one H100.", "r²SCAN relaxation of the defect in the perfect supercell, with a search for lower electronic states, in our DFT code, 8 runs (576 atoms): 41 to 86 s each on one H100.", "HSE06 single point of the defect in the perfect supercell, with a search for lower electronic states, in our DFT code, 3 runs (576 atoms): 88 to 94 s each on one H100.", "HSE06 single point of the host alone in the perfect supercell, with a search for lower electronic states, in our DFT code (576 atoms): 92 s on one H100.", "dielectric-dependent r²SCAN hybrid single point of the defect in the perfect supercell, with a search for lower electronic states, in our DFT code (576 atoms): 124 s on one H100.", "dielectric-dependent r²SCAN hybrid single point of the host alone in the perfect supercell, with a search for lower electronic states, in our DFT code (576 atoms): 130 s on one H100."]}